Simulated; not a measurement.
{"formula": "BeI2", "space_group": "Ibam", "property": "phonon spectrum", "method": {"name": "harmonic phonons by finite displacements in r²SCAN+rVV10", "program": "The DFT code for the forces and phonopy 4.13 for the interpolation, with our own scripts for the force constants and sums", "known_error": "In our tests of r²SCAN on insulators without moments, the highest optical frequency at Γ, without any longitudinal shift, was typically 1.3% from the measured one (91 crystals) and the entropy at 298 K 1.2% (62), with nine in ten within about 6 and 4%, but one soft polar mode was 30% too low."}, "notes": ["The force constants are from frozen waves at 12 distinct wavevectors, on a superlattice that is at least 16 Å across.", "The LO–TO splitting is from Born charges and ε∞ found by perturbation theory with r²SCAN.", "The sums over the modes are given whether or not the crystal survives to each temperature, and leave out anharmonicity and thermal expansion.", "An instability between the calculated wavevectors could be missed, as could a weak one to a uniform strain.", "The Debye temperature is that of a Debye spectrum with the same mean frequency, and can lie far from the usual one, which rests on the sound waves.", "The dispersion's lines are in the reciprocal axes of the conventional cell, and run from Γ up to the wave that doubles the primitive cell. A point with * is interpolated, which is least sure for the lowest branches, and can make a real mode imaginary. At ζ = 0 the longitudinal modes have their shift for that direction.", "Wavevectors q are in the reciprocal axes of the conventional cell. After ≡ comes the shortest equivalent one.", "The values leave out spin–orbit coupling.", "The remaining notes are on the crystal's structure and ground state.", "A real form can lie above another if it is made at high pressure or temperature. DFT can also misrank two forms, as r²SCAN puts rutile above anatase, and hcp Co above bcc.", "The gap of a halide in r²SCAN+rVV10 is typically 25 to 35% too narrow, by our tests.", "With spin–orbit coupling a gap in r²SCAN+rVV10 is usually too narrow, so it needn't be nearer the real one than the gap without."], "caution": "The crystal's structure or ground state is in some doubt; see the notes after the results.", "structure": {"cell": {"a": 5.985, "b": 11.329, "c": 6.01}, "sites": [["Be", "4a", 0, 0, 0.25], ["I", "8j", 0.224, 0.1186, 0]], "relaxed_in": "r²SCAN+rVV10", "starting_structure": "a measured one from the Crystallography Open Database"}, "values": {"has_imaginary_modes": false, "highest_frequency_cm-1": 508, "optical_frequencies_at_gamma_cm-1": [45, 75, 77, 78, 80, 83, 109, 122, 143, 347, 348, 374, 440, 450, 496], "frequencies_at_zone_boundary_cm-1": {"q = (1/2, 1/2, 0)": [24, 25, 27, 42, 65, 76, 77, 82, 83, 110, 122, 142, 346, 347, 375, 446, 471, 504], "q = (0, 0, 1) ≡ (0, 1, 0)": [26, 32, 38, 42, 73, 74, 74, 75, 77, 108, 124, 142, 345, 348, 375, 456, 478, 508], "q = (0, 1/2, 1/2)": [26, 26, 53, 53, 64, 64, 71, 71, 94, 94, 136, 136, 356, 356, 438, 438, 473, 473], "q = (1/2, 0, 1/2)": [37, 37, 47, 47, 58, 58, 69, 69, 96, 96, 137, 137, 356, 356, 453, 453, 459, 459]}, "dispersion_cm-1": {"(ζ, 0, 0)": {"ζ = 0": [0, 0, 0, 45, 75, 77, 78, 80, 83, 109, 122, 143, 347, 348, 374, 450, 470, 496], "ζ = 1/4*": [16, 20, 23, 37, 68, 79, 81, 81, 81, 109, 122, 143, 342, 347, 378, 447, 469, 499], "ζ = 1/2": [23, 24, 35, 36, 64, 79, 80, 80, 80, 109, 122, 142, 346, 347, 375, 449, 467, 504], "ζ = 3/4*": [26, 28, 33, 43, 71, 75, 77, 77, 78, 109, 124, 141, 346, 347, 375, 462, 466, 508], "ζ = 1": [26, 32, 38, 42, 73, 74, 74, 75, 77, 108, 124, 142, 345, 348, 375, 456, 478, 508]}, "(0, ζ, 0)": {"ζ = 0": [0, 0, 0, 45, 75, 77, 78, 80, 83, 109, 122, 143, 347, 348, 374, 440, 480, 496], "ζ = 1/4*": [10, 11, 13, 45, 74, 77, 78, 80, 82, 109, 122, 143, 347, 347, 374, 442, 480, 497], "ζ = 1/2": [18, 21, 25, 44, 73, 76, 77, 78, 80, 109, 123, 142, 346, 347, 375, 448, 479, 502], "ζ = 3/4*": [24, 29, 34, 43, 72, 75, 76, 76, 78, 108, 124, 142, 346, 348, 375, 454, 478, 506], "ζ = 1": [26, 32, 38, 42, 73, 74, 74, 75, 77, 108, 124, 142, 345, 348, 375, 456, 478, 508]}, "(0, 0, ζ)": {"ζ = 0": [0, 0, 0, 45, 75, 77, 78, 80, 83, 109, 122, 143, 347, 348, 440, 450, 465, 496], "ζ = 1/4*": [14, 17, 38, 51, 64, 64, 72, 90, 91, 94, 130, 141, 348, 352, 441, 444, 470, 485], "ζ = 1/2": [22, 29, 55, 56, 61, 62, 69, 73, 93, 94, 136, 137, 356, 356, 433, 451, 454, 486], "ζ = 3/4*": [32, 32, 41, 49, 60, 62, 71, 88, 88, 97, 129, 141, 350, 353, 407, 447, 465, 502], "ζ = 1": [26, 32, 38, 42, 73, 74, 74, 75, 77, 108, 124, 142, 345, 348, 375, 456, 478, 508]}}, "density_of_states": {"bin_width_cm-1": 40, "percent_of_modes": [15, 26, 15, 11, 0, 0, 0, 0, 11, 2, 3, 13, 4]}, "mean_frequency_cm-1": 189, "mean_frequency_by_element_cm-1": {"Be": 406, "I": 80}, "debye_temperature_of_the_mean_frequency_K": 362, "widest_gap_cm-1": 199, "branch_groups": [{"branches": 10, "range_cm-1": [0, 110], "kinetic_energy_percent": {"I": 98}}, {"branches": 2, "range_cm-1": [122, 143], "kinetic_energy_percent": {"I": 100}}, {"branches": 2, "range_cm-1": [342, 357], "kinetic_energy_percent": {"Be": 97}}, {"branches": 4, "range_cm-1": [374, 508], "kinetic_energy_percent": {"Be": 96}}], "zero_point_energy_meV_per_atom": 35.1, "vibrational_free_energy_meV_per_atom": {"50 K": 33, "100 K": 25, "200 K": -1, "298 K": -38, "600 K": -192, "1000 K": -454}, "vibrational_entropy_J_per_K_mol_atoms": {"50 K": 9.6, "100 K": 19.1, "200 K": 31.6, "298 K": 40.1, "600 K": 56.5, "1000 K": 69.0}, "isochoric_heat_capacity_J_per_K_mol_atoms": {"50 K": 11.5, "100 K": 15.7, "200 K": 20.3, "298 K": 22.4, "600 K": 24.2, "1000 K": 24.7}, "isochoric_specific_heat_at_298_K_J_per_g_K": 0.255, "mean_on_site_force_constant_N_per_m": {"Be": 92, "I": 74}, "rms_displacement_along_one_axis_at_298_K_Å": {"Be": 0.166, "I": 0.172}, "rms_displacement_along_one_axis_at_0_K_Å": {"Be": 0.077, "I": 0.049}, "rms_displacement_by_axis_at_298_K_Å": {"Be": {"a": 0.18, "b": 0.174, "c": 0.142}, "I": {"a": 0.182, "b": 0.178, "c": 0.153}}}, "measured": ["Measured on BeI2 (phase not stated): heat capacity 71.1 J/(mol K) (298 K).", "Measured on BeI2 (phase not stated): standard entropy 121 J/(mol K) (298 K).", "Measured on BeI2 (phase not stated): standard entropy 28.8 cal/(mol K) (298 K)."], "ground_state": {"method": "r²SCAN+rVV10", "program": "dft", "energy_above_hull_meV_per_atom": 13, "magnetic_order": "none"}, "notes_on_the_results": {"notes": ["The optical frequencies at Γ are without the shift of the longitudinal modes, which takes none above the highest.", "The zone's boundary is listed only where a wave doubles the cell. The softest mode there has 97% of its kinetic energy on I, and moves the atoms mostly along c.", "The remaining notes are on the crystal's structure and ground state.", "The crystal lies 13 meV per atom above another structure of this formula, a measured one (COD 1526855) in space group I4_1/acd."]}, "run_times": {"this_property": ["r²SCAN+rVV10 single point, 26 runs: from 10 s (6 atoms, 64 k-points) to 29 s (12 atoms, 32 k-points) on 4 vCPUs (AMD EPYC), summing to 8.5 min.", "r²SCAN+rVV10 single point, 31 runs (24 atoms, 16 k-points): 12 to 18 s each on 16 vCPUs (AMD EPYC), summing to 7.7 min.", "r²SCAN DFPT permittivity and Born charges with their ground state (6 atoms, 48 k-points, further k-points of its own for the field's response): 19 s on 4 vCPUs (AMD EPYC).", "phonopy, phonon spectrum and thermal properties from given force constants (6 atoms): 2 s on 4 vCPUs (AMD EPYC).", "phonopy, phonon density of states from given force constants (6 atoms): 2 s on 4 vCPUs (AMD EPYC).", "phonopy, phonon dispersion from given force constants (6 atoms): 1 s on 4 vCPUs (AMD EPYC).", "Together these used 2.6 vCPU-hours."]}}